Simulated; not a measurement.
{"formula": "MgRu2Al3", "space_group": "P4/mmm", "property": "plasma frequency and Fermi velocity", "method": {"name": "r²SCAN", "program": "The DFT code and BoltzTraP2 26.3.1", "known_error": "In our tests on 28 metals, its plasma frequencies missed the measured ones by 13% in the median and were mostly too high, most of all in the magnets Fe and FeSn, at 1.7 and 2.6 times the measured."}, "notes": ["BoltzTraP2 interpolated the bands from 216 irreducible k-points. The sums over the Fermi surface are at 300 K, without spin–orbit coupling. The plasma frequency is Drude's, unscreened. All electrons are taken to have one mean free path λ, which isn't calculated. Correlations that make electrons heavier are left out."], "values": {"plasma_frequency_eV": 4.36, "rms_fermi_velocity_1e5_m_per_s": 7.05, "resistivity_times_mean_free_path_1e-16_ohm_m2": 18.6, "lowest_plasma_frequency_eV": 3.47, "highest_plasma_frequency_eV": 4.74, "resistivity_times_mean_free_path_along_best_axis_1e-16_ohm_m2": 15.8, "resistivity_times_mean_free_path_along_worst_axis_1e-16_ohm_m2": 28.7}, "structure": {"cell": {"a": 3.077, "c": 9.318}, "sites": [["Mg", "1a", 0, 0, 0], ["Ru", "2g", 0, 0, 0.3377], ["Al", "1d", 0.5, 0.5, 0.5], ["Al", "2h", 0.5, 0.5, 0.2048]], "relaxed_in": "r²SCAN", "starting_structure": "a calculated one from the Alexandria database"}, "ground_state": {"method": "r²SCAN", "program": "dft", "energy_above_hull_meV_per_atom": 70, "magnetic_order": "none"}, "notes_on_the_results": {"notes": ["The plasma frequency is 4.74 eV in the ab plane and 3.47 along c, with a root mean square of 4.36. On their own k-mesh, these sums have 0.22 states per eV and atom at the Fermi level.", "The resistivity times λ is 15.8 × 10⁻¹⁶ Ω m² in the ab plane and 28.7 along c, with a harmonic mean of 18.6."]}, "run_times": {"this_property": ["r²SCAN single point with band energies, 3 runs (6 atoms, 486 k-points): from 10 s (bands at 98 k-points) to 14 s (bands at 320 k-points) on 4 vCPUs (AMD EPYC), summing to 38 s.", "BoltzTraP2, band interpolation and Boltzmann transport, 2 runs (6 atoms, 3 bands): 6 s (98 irreducible k-points) and 7 s (216 irreducible k-points) on 4 vCPUs (AMD EPYC).", "Together these used 3.4 vCPU-minutes."]}}